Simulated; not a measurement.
{"formula": "ScRh3Si7", "space_group": "R-3c", "property": "vacancy", "of": {"defect": "Rh vacancy", "charge": 0}, "method": {"name": "r²SCAN supercell, relaxed in a fixed cell", "program": "dft", "known_error": "In 25 pure metals the vacancy's energy was 0.3 eV from the measured one on average and up to 1.1 eV off; no alloy or metallic compound was checked, and of magnetic compounds only two oxides, whose O vacancies were 0.3 and 0.9 eV too high."}, "notes": ["It is in a supercell of 88 atoms that repeats every 10.9 Å.", "In the compound the chemical potential of Rh is at most its element's, and wherever it is lower, the vacancy costs less by as much."], "values": {"formation_energy_with_its_atom_put_in_its_element_eV": 4.06, "the_same_with_no_atom_moved_eV": 4.72, "element_as": "fcc Rh (space group Fm-3m)", "change_of_net_moment_muB": 0.0}, "structure": {"cell": {"a": 7.528, "c": 19.627}, "sites": [["Sc", "6b", 0, 0, 0], ["Rh", "18e", 0.3227, 0, 0.25], ["Si", "6a", 0, 0, 0.25], ["Si", "36f", 0.0115, 0.2016, 0.1366]], "relaxed_in": "r²SCAN", "starting_structure": "a measured one from the Crystallography Open Database"}, "ground_state": {"method": "r²SCAN", "program": "dft", "energy_above_hull_meV_per_atom": 2, "magnetic_order": "none"}, "notes_on_the_results": {"notes": ["Relaxing moves the nearest atoms: 7 Si by between 0.17 Å inwards and 0.04 Å outwards.", "A learned potential (PET-OMat) gave DFT its first guess, and found no other low minimum by pushing the atoms around this vacancy."]}, "run_times": {"this_property": ["The learned potential PET-OMat, relaxations of a supercell with a vacancy (87 atoms, 1 defect position): 50 s on 16 vCPUs (Intel Xeon).", "r²SCAN relaxation in a fixed cell, 2 runs (3×3×3 k-mesh, 5 steps): 92 s (87 atoms) and 2.7 min (88 atoms) on 16 vCPUs (Intel Xeon).", "r²SCAN single point, 5 runs: from 11 s (22 atoms, 448 k-points) to 3.2 min (87 atoms, 112 k-points) on 16 vCPUs, summing to 9.0 min.", "r²SCAN single point (22 atoms, 108 k-points): 14 s on 4 vCPUs (Intel Xeon).", "Together these used 3.8 vCPU-hours.", "Its runs, timed or not, include those on the perfect crystal, but not any shared ones behind its element's energy."]}}